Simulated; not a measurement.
{"formula": "RaGa2Po4", "space_group": "I422", "property": "electric field gradients and quadrupole couplings", "method": {"name": "r²SCAN+rVV10", "program": "dft", "known_error": "In our tests on 74 crystals, 83 quadrupole couplings of various elements lay typically 10% from the measured ones, and within 25% four times in five, though small ones can be far off."}, "notes": ["The gradients are for atoms at rest. Vzz is the tensor's principal value of largest size. A coupling is the size of eQVzz/h, for the isotope's tabulated quadrupole moment Q (Stone, IAEA, INDC(NDS)-0833, 2021).", "Spin–orbit coupling is left out, which can move the gradients at and beside Po. In our tests it moved some heavy elements' by next to nothing, and Bi's in Bi₂Se₃ by over half.", "We haven't compared a gradient at Ra and Po with measurement, so the known error doesn't cover it.", "The remaining notes are on the crystal's structure and ground state.", "Nearly all the compounds of Po and Ra from which the hull is built are copies of like elements' compounds, so a missing competing phase is likelier than usual.", "Without spin–orbit coupling, the gap in r²SCAN+rVV10 of a compound of Pb, Bi or Po can be far wider than the real one, as it is in PbTe and Bi₂Te₃.", "With spin–orbit coupling a gap in r²SCAN+rVV10 is usually too narrow, so it needn't be nearer the real one than the gap without."], "caution": "Some of these results are doubtful; see the notes after them.", "values": {"sites": {"Ra": {"Vzz_1e21_V_per_m2": 6.07, "asymmetry": 0.0}, "Ga": {"Vzz_1e21_V_per_m2": 0.51, "asymmetry": 0.94, "Vzz_axis": "at right angles to c", "isotope": "69Ga", "quadrupole_coupling_size_MHz": 2.1, "highest_NQR_line_MHz": 1.19}, "Po": {"Vzz_1e21_V_per_m2": -85.8, "asymmetry": 0.23}}}, "structure": {"cell": {"a": 8.86, "c": 6.893}, "sites": [["Ra", "2a", 0, 0, 0], ["Ga", "4c", 0, 0.5, 0], ["Po", "8j", 0.1701, 0.6701, 0.25]], "relaxed_in": "r²SCAN+rVV10", "starting_structure": "a guess, made by putting other elements into another crystal's structure, with its cell estimated from like compounds, by learned potentials and a fit to DFT's volumes"}, "ground_state": {"method": "r²SCAN+rVV10", "program": "dft", "energy_above_hull_meV_per_atom": 6, "magnetic_order": "none"}, "notes_on_the_results": {"notes": ["By Löwdin's projections, Ga's p orbital along the axis of Vzz holds 0.63 electrons, and the two across it 0.61 each on average. These counts move charge from anions to cations, so they compare only between sites with like neighbours, and to about 0.03 electron. In our tests an imbalance of under 0.2 electron followed the gradient poorly.", "Where the asymmetry is near 1, Vzz's sign and axis say little.", "The remaining notes are on the crystal's structure and ground state.", "The crystal lies 6 meV per atom above another structure of this formula, one built by analogy with a form of BaAl₂Te₄, in space group P4/nbm.", "Spin–orbit coupling takes the ground state's density of states at the Fermi level from 0.00 to 0.05 per eV per atom."]}, "run_times": {"this_property": ["r²SCAN+rVV10 single point with electric field gradients (7 atoms, 192 k-points): 42 s on 4 vCPUs (Intel Xeon).", "r²SCAN+rVV10 single point (7 atoms, 192 k-points): 64 s on 4 vCPUs (Intel Xeon).", "Together these used 7.1 vCPU-minutes."]}}